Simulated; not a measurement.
{"material": "PtBi₂ on AlN(000-1)", "family": "contacts to nitride semiconductors", "design": {"semiconductor": "AlN", "face": "(000-1)", "contact": "PtBi2"}, "name": "PtBi₂ on AlN(000-1)", "semiconductor": "AlN", "semiconductor_face": "(000-1)", "contact": "PtBi2", "contact_structure": "relaxed from COD 9012345", "contact_space_group": "Pa-3", "spin": "none, so any magnetic order is left out", "terminating_element": null, "segregated_element": null, "method": "Periodic cells of alternating semiconductor and contact, each with two interfaces and its own orientation of the contact, which takes the strain. The learned potential PET-MAD chose each cell's endings and arrangement. Our DFT code then relaxed all but the semiconductor's middle in r²SCAN (PAW, 480 eV). A barrier joins r²SCAN's Fermi level to the bulk's HSE06 band edges through the electrostatic potential in that middle, with spin–orbit coupling in the valence edge. It is the named face's, and the interface energy is the mean of that face's and the opposite one's. The interface energy is against the bulk semiconductor and the strained contact, whose strain energy is the learned potential's, at the chemical potentials given, which are in the middle of any range that is left free, and against the pure element for any added atoms. That with no reservoir has each cell at the potentials that favour it least, of those that the two crystals allow. A relaxation has settled once its forces are under 0.12 eV/Å and the next step promises under 0.03 eV, or once they are under 0.35 eV/Å and two steps have gained under 0.03 eV.", "check_against_measurements": {"summary": "This method failed its comparison with measurements on such contacts. Against published electron barriers of 13 contacts on GaN and AlN, it was 1.16 eV off (root mean square), though studies of n-type and p-type layers differ by more than that among themselves. Within one study, the difference between two contacts was 1.00 eV off, which is worse than the 0.42 eV of predicting none. AlGaN₂, BN, most compounds and interface energies are unchecked. That comparison came before the search was made to favour stoichiometric faces, and a rerun of most of its cases was still worse than predicting none. The calculated gaps of GaN and AlN are 3.15 and 5.61 eV, against a measured 3.43 (Liu et al., MRS Proceedings) and 6.02 (Physical Review B 82, 075208, 2010). So these values are this method's, and aren't known to be a real contact's.", "properties": {}}, "notes": ["with one cell, the barrier is that of the arrangement found, and another search could give a different one", "on this polar face the barrier is rough, as the potential's slope in the semiconductor's middle is followed in a straight line to the face", "every interface is clean and at 0 K; the search lets the outer 3 to 4 Å of each crystal mix, which for a reactive metal can take up most or all of the contact, as that may be only 11 Å thick", "the search is short and can miss the lowest arrangement, and the barriers have no image lowering or band bending", "the k-mesh is shifted to leave out the zone's centre, so states at a band's very edge aren't sampled; a negative barrier means that the Fermi level lies in the band, and its size is rough", "VASP supplied the band edges' small steps from the k-mesh to the true extrema, and the spin–orbit shift", "in choosing the cells, any more or less N than a stoichiometric face has was priced at whichever end of the semiconductor's range of chemical potentials favours it least", "the search could add or remove outer atoms, so the element that meets the contact needn't be the one that usually ends this face"], "electron_barrier_eV": 3.25, "hole_barrier_eV": 2.36, "hse06_band_gap_eV": 5.61, "interface_energy_J_per_m2": 2.28, "interface_energy_with_no_reservoir_J_per_m2": 2.35, "values_are": "means over the cells", "cells_without_a_result": 0, "barrier_standard_error_eV": 0.27, "barrier_standard_error_is": "from the 0.27 eV by which such a contact's cells usually scatter", "chemical_potentials_against_the_elements_eV": {"Al": -1.63, "N": -1.63, "Pt": -0.4, "Bi": -0.2}, "cells": [{"contact_face": "(111)", "contact_strains_percent": [-2.7, -2.7], "area_angstrom2": 75.2, "formula": "Al81Bi25N81Pt14", "electron_barrier_eV": 3.25, "hole_barrier_eV": 2.36, "interface_energy_J_per_m2": 2.28, "rough_electron_barrier_at_the_opposite_face_eV": 2.63, "k_mesh": [4, 4, 1], "largest_force_eV_per_angstrom": 0.106, "relaxation_settled": true, "thickest_mixed_layer_angstrom": 0.0, "contact_atoms": 39, "contact_atoms_over_3.6_angstrom_from_the_semiconductors": 25, "structure_from_the_learned_potential": {"lattice_angstrom": [[9.318, 0.0, 0.0], [4.659, 8.069, 0.0], [-1.018, 1.667, 36.272]], "species": ["Bi", "Bi", "Bi", "Bi", "Bi", "Bi", "Pt", "Bi", "Pt", "Pt", "Pt", "Pt", "Al", "Al", "Al", "Al", "Al", "Al", "Al", "Al", "Al", "N", "N", "N", "N", "N", "N", "N", "N", "N", "Al", "Al", "Al", "Al", "Al", "Al", "Al", "Al", "Al", "N", "N", "N", "N", "N", "N", "N", "N", "N", "Al", "Al", "Al", "Al", "Al", "Al", "Al", "Al", "Al", "N", "N", "N", "N", "N", "N", "N", "N", "N", "Al", "Al", "Al", "Al", "Al", "Al", "Al", "Al", "Al", "N", "N", "N", "N", "N", "N", "N", "N", "N", "Al", "Al", "Al", "Al", "Al", "Al", "Al", "Al", "Al", "N", "N", "N", "N", "N", "N", "N", "N", "N", "Al", "Al", "Al", "Al", "Al", "Al", "Al", "Al", "Al", "N", "N", "N", "N", "N", "N", "N", "N", "N", "Al", "Al", "Al", "Al", "Al", "Al", "Al", "Al", "Al", "N", "N", "N", "N", "N", "N", "N", "N", "N", "Al", "Al", "Al", "Al", "Al", "Al", "Al", "Al", "Al", "N", "N", "N", "N", "N", "N", "N", "N", "N", "Al", "Al", "Al", "Al", "Al", "Al", "Al", "Al", "Al", "N", "N", "N", "N", "N", "N", "N", "N", "N", "Bi", "Bi", "Pt", "Bi", "Bi", "Bi", "Bi", "Bi", "Bi", "Pt", "Pt", "Pt", "Pt", "Bi", "Bi", "Bi", "Bi", "Bi", "Bi", "Bi", "Bi", "Bi", "Pt", "Pt", "Pt", "Pt", "Bi"], "cartesian_positions_angstrom": [[7.084, 0.732, -14.98], [3.533, 3.321, -15.032], [6.936, 4.303, -14.275], [8.961, 7.892, -13.688], [9.884, 2.604, -13.236], [11.911, 6.037, -13.172], [9.255, 5.266, -12.983], [5.81, 7.126, -12.725], [4.721, 4.459, -12.389], [5.989, 2.007, -12.38], [3.181, 2.049, -12.365], [8.192, 0.55, -12.344], [9.318, 5.366, -10.461], [6.264, 0.091, -10.331], [7.698, 2.609, -10.332], [4.673, 2.693, -10.282], [3.089, 0.078, -10.264], [6.135, 5.339, -10.246], [1.638, 2.647, -10.258], [3.195, 5.339, -10.222], [9.259, 0.032, -10.097], [7.745, 6.284, -9.836], [9.317, 3.543, -9.836], [10.9, 6.289, -9.836], [4.667, 0.871, -9.658], [6.238, 3.586, -9.622], [3.118, 3.588, -9.594], [1.532, 0.887, -9.623], [4.66, 6.304, -9.593], [7.734, 0.919, -9.516], [9.312, 3.579, -7.832], [7.765, 6.275, -7.828], [10.87, 6.282, -7.828], [4.665, 0.89, -7.742], [6.222, 3.582, -7.721], [3.11, 3.583, -7.702], [1.552, 0.896, -7.708], [4.66, 6.281, -7.689], [7.75, 0.907, -7.646], [9.318, 5.376, -7.263], [7.767, 8.052, -7.194], [10.853, 2.696, -7.184], [6.229, 5.387, -7.183], [12.406, 5.39, -7.18], [10.857, 8.044, -7.163], [4.667, 2.681, -7.155], [7.782, 2.712, -7.154], [13.979, 8.073, -7.138], [0.003, 0.0, -5.24], [10.862, 2.696, -5.267], [12.413, 5.383, -5.264], [7.769, 8.06, -5.272], [4.662, 2.686, -5.252], [6.224, 5.382, -5.266], [10.862, 8.056, -5.257], [7.774, 2.703, -5.252], [9.319, 5.378, -5.307], [7.759, 0.898, -4.69], [9.321, 3.598, -4.686], [10.86, 6.267, -4.687], [1.56, 0.898, -4.69], [3.103, 3.587, -4.693], [4.659, 6.27, -4.69], [4.655, 0.891, -4.685], [6.213, 3.59, -4.684], [7.775, 6.271, -4.694], [7.765, 0.897, -2.781], [9.318, 3.586, -2.781], [10.871, 6.276, -2.781], [1.553, 0.897, -2.781], [3.106, 3.586, -2.781], [4.659, 6.276, -2.781], [4.659, 0.897, -2.781], [6.212, 3.586, -2.781], [7.765, 6.276, -2.781], [0.0, 0.0, -2.193], [10.871, 2.69, -2.193], [12.424, 5.38, -2.193], [7.765, 8.069, -2.193], [4.659, 2.69, -2.193], [6.212, 5.38, -2.193], [10.871, 8.069, -2.193], [7.765, 2.69, -2.193], [9.318, 5.38, -2.193], [0.0, 0.0, -0.294], [10.871, 2.69, -0.294], [12.424, 5.38, -0.294], [7.765, 8.069, -0.294], [4.659, 2.69, -0.294], [6.212, 5.38, -0.294], [10.871, 8.069, -0.294], [7.765, 2.69, -0.294], [9.318, 5.38, -0.294], [7.765, 0.897, 0.294], [9.318, 3.586, 0.294], [10.871, 6.276, 0.294], [1.553, 0.897, 0.294], [3.106, 3.586, 0.294], [4.659, 6.276, 0.294], [4.659, 0.897, 0.294], [6.212, 3.586, 0.294], [7.765, 6.276, 0.294], [7.765, 0.897, 2.193], [9.318, 3.586, 2.193], [10.871, 6.276, 2.193], [1.553, 0.897, 2.193], [3.106, 3.586, 2.193], [4.659, 6.276, 2.193], [4.659, 0.897, 2.193], [6.212, 3.586, 2.193], [7.765, 6.276, 2.193], [0.0, 0.0, 2.781], [10.871, 2.69, 2.781], [12.424, 5.38, 2.781], [7.765, 8.069, 2.781], [4.659, 2.69, 2.781], [6.212, 5.38, 2.781], [10.871, 8.069, 2.781], [7.765, 2.69, 2.781], [9.318, 5.38, 2.781], [0.001, 0.006, 4.687], [10.866, 2.695, 4.682], [12.42, 5.38, 4.677], [7.766, 8.066, 4.678], [4.66, 2.682, 4.682], [6.217, 5.38, 4.676], [10.871, 8.066, 4.678], [7.771, 2.695, 4.683], [9.318, 5.378, 4.692], [7.756, 0.902, 5.267], [9.318, 3.589, 5.302], [10.87, 6.278, 5.285], [1.563, 0.902, 5.268], [3.106, 3.586, 5.257], [4.659, 6.272, 5.249], [4.659, 0.882, 5.278], [6.213, 3.587, 5.259], [7.766, 6.278, 5.285], [4.661, 6.266, 7.135], [3.105, 3.582, 7.147], [6.215, 3.584, 7.15], [7.749, 0.917, 7.165], [1.572, 0.917, 7.166], [4.66, 0.862, 7.178], [10.865, 6.279, 7.192], [7.769, 6.28, 7.193], [9.318, 3.594, 7.231], [9.319, 0.004, 7.663], [4.66, 2.666, 7.7], [3.108, 5.372, 7.74], [6.212, 5.373, 7.746], [1.58, 2.701, 7.784], [7.74, 2.7, 7.783], [9.316, 5.397, 7.809], [6.227, 0.0, 7.811], [3.093, 0.002, 7.813], [4.661, 8.052, 9.505], [4.664, 2.602, 9.556], [3.124, 5.368, 9.628], [6.204, 5.37, 9.64], [10.884, 2.737, 9.716], [7.756, 2.736, 9.718], [6.248, 0.005, 9.743], [9.311, 5.339, 9.747], [3.079, 0.004, 9.748], [4.659, 6.3, 10.118], [1.473, 0.925, 10.234], [7.849, 0.924, 10.233], [10.896, 6.255, 10.257], [9.32, 3.56, 10.236], [3.207, 3.585, 10.252], [6.116, 3.586, 10.251], [7.738, 6.261, 10.274], [4.664, 0.859, 10.263], [9.328, 1.229, 12.023], [4.648, 3.794, 12.113], [4.626, 6.543, 12.264], [11.163, 6.125, 12.526], [7.405, 6.254, 12.582], [4.713, 0.645, 12.783], [7.483, 3.108, 14.602], [2.313, 2.576, 14.621], [4.43, 6.985, 14.888], [4.695, 1.366, 15.813], [11.729, 5.299, 16.047], [9.382, 1.543, 15.98], [6.953, 5.543, 15.933], [9.401, 6.736, 16.158], [4.75, 3.99, 16.369], [7.012, 1.274, 17.424], [10.486, 3.438, 17.685], [6.228, 7.762, 17.498], [7.2, 4.185, 18.521], [3.669, 1.97, 18.736], [12.914, 6.408, 18.421], [9.27, 6.711, 19.507], [9.385, 4.022, 20.271], [2.383, -0.021, 20.308], [4.779, 4.33, 19.831], [6.919, -0.133, 20.3], [9.327, 1.262, 20.577]]}, "structure_relaxed_in_r2scan": {"lattice_angstrom": [[9.318, 0.0, 0.0], [4.659, 8.069, 0.0], [-1.002, 1.686, 36.419]], "species": ["Bi", "Bi", "Bi", "Bi", "Bi", "Bi", "Pt", "Bi", "Pt", "Pt", "Pt", "Pt", "Al", "Al", "Al", "Al", "Al", "Al", "Al", "Al", "Al", "N", "N", "N", "N", "N", "N", "N", "N", "N", "Al", "Al", "Al", "Al", "Al", "Al", "Al", "Al", "Al", "N", "N", "N", "N", "N", "N", "N", "N", "N", "Al", "Al", "Al", "Al", "Al", "Al", "Al", "Al", "Al", "N", "N", "N", "N", "N", "N", "N", "N", "N", "Al", "Al", "Al", "Al", "Al", "Al", "Al", "Al", "Al", "N", "N", "N", "N", "N", "N", "N", "N", "N", "Al", "Al", "Al", "Al", "Al", "Al", "Al", "Al", "Al", "N", "N", "N", "N", "N", "N", "N", "N", "N", "Al", "Al", "Al", "Al", "Al", "Al", "Al", "Al", "Al", "N", "N", "N", "N", "N", "N", "N", "N", "N", "Al", "Al", "Al", "Al", "Al", "Al", "Al", "Al", "Al", "N", "N", "N", "N", "N", "N", "N", "N", "N", "Al", "Al", "Al", "Al", "Al", "Al", "Al", "Al", "Al", "N", "N", "N", "N", "N", "N", "N", "N", "N", "Al", "Al", "Al", "Al", "Al", "Al", "Al", "Al", "Al", "N", "N", "N", "N", "N", "N", "N", "N", "N", "Bi", "Bi", "Pt", "Bi", "Bi", "Bi", "Bi", "Bi", "Bi", "Pt", "Pt", "Pt", "Pt", "Bi", "Bi", "Bi", "Bi", "Bi", "Bi", "Bi", "Bi", "Bi", "Pt", "Pt", "Pt", "Pt", "Bi"], "cartesian_positions_angstrom": [[7.033, 0.535, -14.998], [3.475, 3.451, -15.07], [7.042, 4.373, -14.304], [8.942, 7.854, -13.694], [9.89, 2.553, -13.331], [11.977, 5.965, -13.136], [9.325, 5.236, -12.956], [5.843, 7.093, -12.729], [4.842, 4.442, -12.367], [6.017, 1.934, -12.368], [3.173, 2.073, -12.397], [8.226, 0.514, -12.386], [9.33, 5.366, -10.446], [6.247, 0.104, -10.325], [7.685, 2.616, -10.309], [4.674, 2.695, -10.316], [3.081, 0.072, -10.262], [6.131, 5.338, -10.232], [1.653, 2.649, -10.288], [3.197, 5.342, -10.21], [9.264, 0.028, -10.132], [7.751, 6.277, -9.811], [9.32, 3.541, -9.829], [10.897, 6.298, -9.81], [4.651, 0.872, -9.646], [6.234, 3.588, -9.599], [3.117, 3.59, -9.588], [1.526, 0.892, -9.627], [4.662, 6.312, -9.579], [7.741, 0.915, -9.527], [9.315, 3.575, -7.844], [7.766, 6.273, -7.832], [10.872, 6.286, -7.834], [4.66, 0.892, -7.752], [6.218, 3.583, -7.722], [3.108, 3.583, -7.715], [1.548, 0.898, -7.724], [4.66, 6.286, -7.695], [7.753, 0.905, -7.666], [9.32, 5.374, -7.252], [7.762, 8.053, -7.188], [10.854, 2.695, -7.177], [6.227, 5.388, -7.172], [12.408, 5.391, -7.173], [10.857, 8.051, -7.16], [4.663, 2.682, -7.149], [7.783, 2.708, -7.152], [13.977, 8.077, -7.132], [0.002, 0.002, -5.242], [10.862, 2.695, -5.27], [12.412, 5.384, -5.267], [7.766, 8.061, -5.276], [4.66, 2.686, -5.254], [6.222, 5.383, -5.267], [10.861, 8.058, -5.261], [7.774, 2.702, -5.257], [9.319, 5.377, -5.309], [7.759, 0.899, -4.685], [9.321, 3.597, -4.683], [10.861, 6.27, -4.685], [1.559, 0.9, -4.684], [3.103, 3.588, -4.688], [4.659, 6.272, -4.685], [4.654, 0.892, -4.682], [6.213, 3.59, -4.682], [7.774, 6.272, -4.691], [7.765, 0.897, -2.781], [9.318, 3.586, -2.781], [10.871, 6.276, -2.781], [1.553, 0.897, -2.781], [3.106, 3.586, -2.781], [4.659, 6.276, -2.781], [4.659, 0.897, -2.781], [6.212, 3.586, -2.781], [7.765, 6.276, -2.781], [0.0, 0.0, -2.193], [10.871, 2.69, -2.193], [12.424, 5.38, -2.193], [7.765, 8.069, -2.193], [4.659, 2.69, -2.193], [6.212, 5.38, -2.193], [10.871, 8.069, -2.193], [7.765, 2.69, -2.193], [9.318, 5.38, -2.193], [0.0, 0.0, -0.294], [10.871, 2.69, -0.294], [12.424, 5.38, -0.294], [7.765, 8.069, -0.294], [4.659, 2.69, -0.294], [6.212, 5.38, -0.294], [10.871, 8.069, -0.294], [7.765, 2.69, -0.294], [9.318, 5.38, -0.294], [7.765, 0.897, 0.294], [9.318, 3.586, 0.294], [10.871, 6.276, 0.294], [1.553, 0.897, 0.294], [3.106, 3.586, 0.294], [4.659, 6.276, 0.294], [4.659, 0.897, 0.294], [6.212, 3.586, 0.294], [7.765, 6.276, 0.294], [7.765, 0.897, 2.193], [9.318, 3.586, 2.193], [10.871, 6.276, 2.193], [1.553, 0.897, 2.193], [3.106, 3.586, 2.193], [4.659, 6.276, 2.193], [4.659, 0.897, 2.193], [6.212, 3.586, 2.193], [7.765, 6.276, 2.193], [0.0, 0.0, 2.781], [10.871, 2.69, 2.781], [12.424, 5.38, 2.781], [7.765, 8.069, 2.781], [4.659, 2.69, 2.781], [6.212, 5.38, 2.781], [10.871, 8.069, 2.781], [7.765, 2.69, 2.781], [9.318, 5.38, 2.781], [0.0, 0.006, 4.686], [10.866, 2.697, 4.683], [12.42, 5.381, 4.677], [7.763, 8.068, 4.676], [4.659, 2.685, 4.68], [6.215, 5.381, 4.677], [10.872, 8.068, 4.675], [7.769, 2.697, 4.683], [9.317, 5.379, 4.692], [7.757, 0.904, 5.263], [9.318, 3.59, 5.297], [10.87, 6.281, 5.276], [1.561, 0.904, 5.264], [3.107, 3.587, 5.255], [4.659, 6.274, 5.246], [4.659, 0.884, 5.27], [6.21, 3.588, 5.256], [7.764, 6.282, 5.278], [4.659, 6.27, 7.133], [3.101, 3.584, 7.146], [6.214, 3.586, 7.15], [7.751, 0.924, 7.161], [1.566, 0.923, 7.162], [4.658, 0.867, 7.165], [10.865, 6.282, 7.181], [7.766, 6.283, 7.184], [9.316, 3.597, 7.23], [9.317, 0.006, 7.663], [4.657, 2.663, 7.704], [3.106, 5.376, 7.729], [6.208, 5.377, 7.737], [1.577, 2.704, 7.776], [7.738, 2.704, 7.776], [9.316, 5.406, 7.787], [6.224, 0.007, 7.797], [3.093, 0.008, 7.801], [4.659, 8.06, 9.511], [4.662, 2.629, 9.561], [3.129, 5.377, 9.619], [6.185, 5.374, 9.635], [10.867, 2.744, 9.714], [7.755, 2.75, 9.718], [6.264, 0.006, 9.715], [9.308, 5.348, 9.72], [3.049, 0.006, 9.723], [4.654, 6.311, 10.124], [1.468, 0.935, 10.232], [7.843, 0.936, 10.226], [10.897, 6.262, 10.231], [9.315, 3.584, 10.205], [3.197, 3.596, 10.24], [6.11, 3.595, 10.248], [7.731, 6.267, 10.248], [4.66, 0.853, 10.271], [9.293, 1.186, 12.052], [4.59, 3.818, 12.14], [4.632, 6.538, 12.332], [11.148, 6.187, 12.483], [7.434, 6.237, 12.523], [4.698, 0.674, 12.582], [7.898, 3.316, 14.468], [1.719, 3.223, 14.361], [4.511, 6.875, 15.018], [4.52, 0.933, 16.841], [11.881, 5.187, 16.281], [9.419, 1.526, 16.044], [6.885, 5.391, 16.026], [9.438, 6.483, 15.906], [4.732, 3.474, 15.82], [7.128, 1.209, 17.599], [10.466, 3.44, 17.805], [6.578, 7.886, 17.319], [7.072, 4.157, 18.513], [3.598, 2.21, 19.093], [13.192, 6.277, 18.499], [9.312, 6.789, 19.412], [9.374, 4.127, 20.275], [2.42, 0.032, 20.374], [4.91, 4.397, 20.187], [7.031, -0.139, 20.158], [9.368, 1.32, 20.706]]}}], "notes_on_the_results": {"notes": ["the search could add or remove atoms at the chemical potentials given, as if from a reservoir, and the interface energy includes what that gained; had the two crystals been their only source, with pure elements left over, the same cells would give 2.35 J/m², or less if those elements reacted in turn"]}, "run_times": ["structure search with the learned potential PET-MAD (201 atoms): 990 s on 16 vCPUs (AMD EPYC).", "r²SCAN relaxation in our DFT code (201 atoms): 411 s on 16 vCPUs (Intel Xeon).", "r²SCAN single point in our DFT code (201 atoms): 1,957 s on 16 vCPUs (Intel Xeon)."]}